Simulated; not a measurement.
{"formula": "Y7ScO12", "space_group": "C2/c", "property": "core-level binding energy in X-ray photoemission", "of": {"line": "Y 3d5/2"}, "method": {"name": "HSE06 without the valence electrons' spin–orbit coupling, with a core electron taken out of one atom in a supercell of 40 atoms, and the valence electrons relaxed (ΔSCF)", "program": "dft", "known_error": "In our tests without moments, this calculation in HSE06 put 15 measured lines of elements past Ti too low by 0.4 to 2.8 eV, so only differences between one element's crystals should be set against measurements."}, "notes": ["The hole leaves the supercell charged. The DFT code adds 0.65 eV for its periodic images, with the electrons' permittivity of 3.8 that it gives in r²SCAN.", "Counted from the valence band's top, an energy tells as much of that top as of the atom's charge, and a spectrum that is counted from the Fermi level would lie higher.", "The sites of Y are numbered as the structure lists them, and a value without a site is the mean over its atoms.", "The energies are the calculation's own, with no measured line to set their scale. In the supercell, the DFT code's search for a lower state of the electrons was off. Satellites, vibrations and surfaces are left out.", "The remaining notes are on the crystal's structure and ground state.", "The gap in r²SCAN is typically 20 to 30% too narrow, by our tests."], "structure": {"cell": {"a": 14.833, "b": 10.518, "c": 10.51, "beta": 134.84}, "sites": [["Y", "4a", 0, 0, 0], ["Y", "4e", 0, 0.2203, 0.25], ["Y", "4e", 0, 0.7117, 0.25], ["Y", "8f", 0.216, 0.2514, 0.7176], ["Y", "8f", 0.2461, 0.4981, 0.5302], ["Sc", "4b", 0, 0.5, 0], ["O", "8f", 0.0903, 0.3738, 0.4571], ["O", "8f", 0.1003, 0.1314, 0.7436], ["O", "8f", 0.1262, 0.364, 0.0338], ["O", "8f", 0.1314, 0.1403, 0.2296], ["O", "8f", 0.1356, 0.41, 0.7628], ["O", "8f", 0.1408, 0.1008, 0.5104]], "relaxed_in": "r²SCAN", "starting_structure": "an ordered model of a disordered alloy, made by putting other elements into a structure from the Materials Project or the Crystallography Open Database and relaxing it with the learned potential PET-OMat"}, "values": {"binding_energy_from_the_valence_band_top_eV": 152.79, "binding_energy_from_the_valence_band_top_by_site_eV": {"Y1": 152.98, "Y2": 152.77, "Y3": 152.75, "Y4": 152.76, "Y5": 152.76}, "counted_from": "the valence band's top"}, "ground_state": {"method": "r²SCAN", "program": "dft", "energy_above_hull_meV_per_atom": 14, "magnetic_order": "none"}, "notes_on_the_results": {"notes": ["The same calculation in plain r²SCAN gives a mean of 154.82 eV. Part of that difference is the core's own, and alike in all of the element's crystals."]}, "run_times": {"this_property": ["HSE06 single point (40 atoms, 2×2×2 k-mesh): 29 s on 16 vCPUs (AMD EPYC).", "r²SCAN DFPT permittivity and Born charges with their ground state (40 atoms, 24 k-points, further k-points of its own for the field's response): 37 s on 16 vCPUs (AMD EPYC).", "pydefect, image-charge correction: 2 s on 4 vCPUs (AMD EPYC).", "HSE06 ΔSCF core-level binding energy from a ground state and a spin-polarised core-hole run, 5 runs (40 atoms, 2×2×2 k-mesh): 6.9 to 16 min each on 16 vCPUs (AMD EPYC), summing to 59 min.", "r²SCAN single point (40 atoms, 2×2×2 k-mesh): 17 s on 4 vCPUs (AMD EPYC).", "r²SCAN ΔSCF core-level binding energy from a ground state and a spin-polarised core-hole run, 5 runs (40 atoms, 2×2×2 k-mesh): 21 to 38 s each on 16 vCPUs (AMD EPYC), summing to 2.4 min.", "Together these used 17 vCPU-hours."]}}